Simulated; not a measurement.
{"compound": "Li2(hmds)2(C5H10O)2", "formula": "C22H56Li2N2O2Si4", "g_per_mol": 506.9, "ligands_with_charges_guessed_from_their_bond_lengths": {"hmds": "C[Si](C)(C)[N-][Si](C)(C)C, bound by 1 N to 2 metal atoms", "C5H10O": "C1CCOCC1, bound by 1 O"}, "crystal": "The start is a measured structure (at 173 K, Tai et al., 2017, doi:10.1021/acs.joc.7b00800; COD 4032574). As it's used here, it's in P2_1/c and is made of molecules, with 4 C22H56Li2N2O2Si4 in a primitive cell.", "method": "Plane-wave PAW DFT in VASP 6.6.1, at 520 eV, without spin–orbit coupling. rev-vdW-DF2 relaxed the crystal, with its cell and in its starting symmetry unless a mode at Γ proved clearly unstable, and the free molecule. r²SCAN-D4, r²SCAN+rVV10 and, in all but the dearest crystals, PBE0-D4 are single points on those structures. The compound is taken to stay this crystal and to evaporate whole: melting, other crystal forms, the loss of a ligand and decomposition weren't calculated, so a value doesn't show that it can be sublimed. Each molecule is in a cube that keeps it over 9 Å from its images, with a dipole correction. The crystal's k-mesh is 2×1×1 for its energies, in a primitive cell of 9.2×17.7×19.6 Å, and repeats over at least 10.5 Å for its relaxation. PBE0's exact exchange is cut off at 7 Å in both phases. No other size of molecule was tried in the vapour. Its vibrations weren't calculated, so it has no vapour pressure, and the crystal's stability is untested.", "known_errors": ["In a check against measurements, rev-vdW-DF2 met our marks for enthalpies and temperatures, but missed our mark for changes between like compounds. They're mostly halides, carbonyls, cyclopentadienyls and β-diketonates, with no amide or alkoxide. Some vibrations, single points and gases' shapes were redone after its first scores.", "On 69 measured crystals the enthalpy's mean error was 13% in rev-vdW-DF2, 13% in r²SCAN-D4, 19% in r²SCAN+rVV10 and 11% in PBE0-D4, with biases of +8%, +3%, +17% and +3%. Part of that is the measurements', as two of one compound differ by 13% on average, in the 39 that have several. In rev-vdW-DF2 the change between 92 like pairs was off by 14 kJ/mol (81% of its mean size), with the right sign in 40 of the 53 changes of 10 kJ/mol or more.", "On 29, the kelvins at which a measured pressure is reached were off by 8%, 12%, 8% and 12%, in that order of methods, and the pressures by a mean 1.0, 1.6, 1.0 and 1.7 powers of ten. For the 16 metal-organics, hypothetical packings included, log10 of the calculated pressure over the measured one averaged +1.2, +1.9, +0.1 and +2.4, and 9 M(acac)3's entropies of sublimation were 12 to 20% too high, which r²SCAN+rVV10's high enthalpies offset.", "Hypothetical packings were off by 24% in 25 enthalpies and 15% in 6 temperatures, in rev-vdW-DF2. The worst temperature, ZrBr4's, was off by -44%.", "A second DFT program, our DFT code, repeated 44 early crystals' static energies on the same structures. It differed by a mean 1.5% in r²SCAN+rVV10, but was always lower in rev-vdW-DF2: by 4 to 7% for compounds with carbon, and by up to 18% for halides.", "In small crystals, 680 eV (six tested) or finer grids (five) moved the static energies by 0.6% at most. Another 3 Å on the least vacuum and the mesh's least repeat (eleven) moved them by up to 0.3%, or 2% in SbI3. A larger cell for the vibrations moved six crystals' entropies by up to 1.6%, and their lowest optical modes by up to 7%, but in 39 whose first cell had forces of over 0.04 eV/Å it moved the entropy by up to 6%, and in 17 of those a low mode by 10 to 58%. ", "For a random 30 early molecules of over 35 atoms, a longer search of the gas's shapes, from another seed, gained at most 0.6 kJ/mol (0.3% of the static energy). "], "spin": {"net_unpaired_electrons": "0", "about": "No other spin of the crystal's own molecule was calculated. The monomer's spin was chosen separately."}, "sublimation": [{"change": "Li2(hmds)2(C5H10O)2, crystal → Li2(hmds)2(C5H10O)2, gas", "static_energy_kJ_per_mol": {"rev-vdW-DF2": 154.9, "r²SCAN-D4": 131.2, "r²SCAN+rVV10": 153.0, "PBE0-D4": 125.6, "range": "29.3 kJ/mol, 21% of their mean size"}, "enthalpy_at_298_K_kJ_per_mol_guessed_as_2RT_less": {"rev-vdW-DF2": 150.0, "r²SCAN-D4": 126.2, "r²SCAN+rVV10": 148.1, "PBE0-D4": 120.7, "range": "29.3 kJ/mol, 22% of their mean size"}}, {"change": "1/2 Li2(hmds)2(C5H10O)2, crystal → LiC11H28NOSi2 (the monomer), gas", "static_energy_kJ_per_mol": {"rev-vdW-DF2": 171.2, "r²SCAN-D4": 161.8, "r²SCAN+rVV10": 174.5, "PBE0-D4": 159.7, "range": "14.8 kJ/mol, 9% of their mean size"}, "enthalpy_at_298_K_kJ_per_mol_guessed_as_2RT_less": {"rev-vdW-DF2": 166.2, "r²SCAN-D4": 156.9, "r²SCAN+rVV10": 169.5, "PBE0-D4": 154.7, "range": "14.8 kJ/mol, 9% of their mean size"}}], "parts_of_the_first_static_energy_kJ_per_mol": {"parting_the_rigid_molecules_in_rev-vdW-DF2": 163.0, "their_relaxing_in_the_gas_in_rev-vdW-DF2": -8.0, "the_D4_term_of_r²SCAN-D4": 100.5, "the_D4_term_of_PBE0-D4": 155.1}, "in_rev-vdW-DF2": {"mean_bonds_Å": {"measured": {"Li–O": 1.946, "Li to Li (bridged, and perhaps no bond)": 2.445, "Li–N": 2.031}, "relaxed_crystal": {"Li–O": 1.939, "Li to Li (bridged, and perhaps no bond)": 2.44, "Li–N": 2.021}, "gas": {"Li–O": 1.931, "Li to Li (bridged, and perhaps no bond)": 2.409, "Li–N": 2.014}}, "crystal": {"density_g_per_cm3": 1.071, "short_contacts_between_molecules_Å": {"H···H": 2.17, "C···H": 2.78, "C···C": 3.57}, "space_group": "P2_1/c", "hall_symbol": "-P 2ybc", "cell_Å_and_degrees": [9.185, 19.6, 17.699, 90.0, 99.244, 90.0], "fractional_sites": "Si 0.1575 0.0432 0.8862; Si 0.3608 0.0077 0.7734; Si 0.9866 0.2322 0.7188; Si 0.2547 0.2284 0.6415; O 0.4207 0.2102 0.8718; O 0.9611 0.0453 0.6370; N 0.2346 0.0600 0.8059; N 0.1491 0.1950 0.7043; C 0.4456 0.2830 0.8687; C 0.5082 0.1792 0.9386; C 0.8914 0.0728 0.5643; C 0.9349 0.9730 0.6439; C 0.6069 0.2992 0.8666; C 0.6721 0.1903 0.9391; C 0.7255 0.0604 0.5500; C 0.7708 0.9572 0.6339; C 0.7056 0.2666 0.9350; C 0.6927 0.9843 0.5569; C 0.2823 0.9995 0.9678; C 0.1008 0.1252 0.9310; C 0.9890 0.9866 0.8638; C 0.3526 0.9142 0.7993; C 0.3312 0.0076 0.6641; C 0.5581 0.0350 0.8069; C 0.8541 0.1659 0.7468; C 0.0160 0.2991 0.7970; C 0.8774 0.2751 0.6318; C 0.4521 0.1967 0.6642; C 0.1863 0.2031 0.5383; C 0.2695 0.3250 0.6424; Li 0.2786 0.1604 0.8002; Li 0.1034 0.0944 0.7106; H 0.3723 0.3009 0.8172; H 0.4100 0.3067 0.9197; H 0.4736 0.2018 0.9904; H 0.4782 0.1248 0.9357; H 0.9194 0.1274 0.5662; H 0.9428 0.0486 0.5184; H 0.9863 0.9455 0.6000; H 0.9931 0.9584 0.7008; H 0.6209 0.3552 0.8665; H 0.6369 0.2802 0.8124; H 0.7342 0.1674 0.9915; H 0.7057 0.1631 0.8900; H 0.6733 0.0898 0.5918; H 0.6802 0.0799 0.4925; H 0.7239 0.9811 0.6812; H 0.7565 0.9016 0.6380; H 0.6839 0.2915 0.9883; H 0.8232 0.2750 0.9315; H 0.5730 0.9752 0.5505; H 0.7323 0.9562 0.5098; H 0.3071 0.9463 0.9543; H 0.3881 0.0265 0.9836; H 0.2282 0.9985 0.0191; H 0.1981 0.1529 0.9605; H 0.0374 0.1607 0.8901; H 0.0314 0.1131 0.9747; H 0.8994 0.0107 0.8235; H 0.0185 0.9384 0.8377; H 0.9433 0.9733 0.9158; H 0.3890 0.9049 0.8608; H 0.2404 0.8931 0.7838; H 0.4265 0.8845 0.7684; H 0.4314 0.9885 0.6439; H 0.2394 0.9736 0.6404; H 0.3078 0.0585 0.6382; H 0.5826 0.0860 0.7857; H 0.5828 0.0359 0.8700; H 0.6362 0.9985 0.7877; H 0.7960 0.1388 0.6963; H 0.9046 0.1270 0.7878; H 0.7688 0.1917 0.7736; H 0.0756 0.2790 0.8517; H 0.0824 0.3410 0.7786; H 0.9107 0.3210 0.8082; H 0.9294 0.3222 0.6149; H 0.8640 0.2403 0.5823; H 0.7661 0.2886 0.6429; H 0.5027 0.2084 0.7237; H 0.4624 0.1413 0.6562; H 0.5206 0.2221 0.6266; H 0.1822 0.1470 0.5317; H 0.0748 0.2233 0.5179; H 0.2591 0.2232 0.4996; H 0.1635 0.3502 0.6217; H 0.3098 0.3450 0.7003; H 0.3482 0.3423 0.6053"}, "gas": {"Li2(hmds)2(C5H10O)2": {"search": "The learned potential OrbMol-v2 relaxed 32 shaken starts, with any groups turned, and no other isomer tried. DFT relaxed the shape that it has in the crystal's start, and the potential's lowest. They ended within 0.3 kJ/mol.", "ligand_atoms_at_bonding_distance": "Li has 2 N and 1 O (×2)", "dipole_D": 0.01, "structure_Å": "Si -0.317 -1.926 -2.143; Si 1.691 0.340 -2.329; Si -2.032 0.188 1.959; Si 0.698 1.353 2.385; O 1.666 -2.336 1.266; O -1.628 2.293 -1.388; N 0.464 -0.536 -1.511; N -0.433 0.500 1.411; C 1.426 -2.837 2.600; C 2.625 -3.142 0.546; C -2.008 3.509 -0.706; C -1.932 2.343 -2.799; C 2.710 -2.857 3.418; C 3.966 -3.162 1.264; C -3.502 3.771 -0.841; C -3.424 2.537 -3.028; C 3.793 -3.669 2.700; C -3.910 3.805 -2.318; C 0.761 -3.054 -3.222; C -0.908 -3.059 -0.731; C -1.845 -1.502 -3.182; C 1.525 0.416 -4.217; C 1.682 2.166 -1.787; C 3.431 -0.327 -1.977; C -3.197 -0.169 0.502; C -2.157 -1.320 3.103; C -2.847 1.632 2.884; C 2.479 0.997 1.833; C 0.496 3.236 2.303; C 0.663 0.889 4.226; Li 0.638 -0.916 0.458; Li -0.606 0.879 -0.561; H 0.665 -2.173 3.033; H 0.997 -3.857 2.517; H 2.217 -4.169 0.449; H 2.694 -2.695 -0.456; H -1.702 3.369 0.340; H -1.421 4.347 -1.135; H -1.356 3.175 -3.253; H -1.566 1.393 -3.214; H 2.493 -3.277 4.415; H 3.054 -1.819 3.571; H 4.667 -3.799 0.699; H 4.384 -2.140 1.269; H -4.055 2.974 -0.314; H -3.745 4.723 -0.339; H -3.962 1.654 -2.641; H -3.618 2.589 -4.112; H 3.496 -4.734 2.676; H 4.746 -3.616 3.249; H -5.002 3.912 -2.416; H -3.457 4.690 -2.802; H 1.020 -2.596 -4.188; H 1.703 -3.321 -2.715; H 0.224 -3.994 -3.437; H -0.083 -3.675 -0.340; H -1.354 -2.522 0.123; H -1.680 -3.751 -1.106; H -2.581 -0.915 -2.606; H -1.563 -0.914 -4.072; H -2.356 -2.413 -3.538; H 1.711 -0.556 -4.699; H 0.521 0.754 -4.524; H 2.255 1.133 -4.631; H 2.648 2.635 -2.041; H 0.897 2.735 -2.312; H 1.532 2.316 -0.705; H 3.657 -0.328 -0.898; H 3.535 -1.362 -2.346; H 4.204 0.280 -2.477; H -3.271 0.686 -0.190; H -2.901 -1.050 -0.088; H -4.212 -0.365 0.888; H -1.809 -2.238 2.600; H -1.553 -1.185 4.015; H -3.201 -1.493 3.417; H -2.300 1.916 3.796; H -2.918 2.531 2.249; H -3.873 1.361 3.186; H 2.737 -0.071 1.925; H 2.684 1.301 0.795; H 3.178 1.558 2.477; H 0.619 3.611 1.272; H -0.498 3.553 2.660; H 1.251 3.743 2.928; H -0.311 1.096 4.698; H 0.882 -0.181 4.378; H 1.426 1.463 4.778"}, "LiC11H28NOSi2 (the monomer)": {"search": "The learned potential OrbMol-v2 relaxed 48 shaken starts, with its groups turned and its ligands swung about the metal. DFT relaxed the shape that it has in the crystal's start, and the potential's lowest. The second ended lower, by 0.8 kJ/mol.", "net_unpaired_electrons": 0, "ligand_atoms_at_bonding_distance": "Li has 1 N and 1 O", "dipole_D": 7.07, "structure_Å": "Si 0.706 1.050 -1.958; Si 1.330 1.153 1.035; O -0.745 -2.627 0.468; N 0.866 0.385 -0.403; C -1.814 -2.478 -0.509; C -1.280 -2.890 1.790; C -2.709 -1.302 -0.152; C -2.170 -1.748 2.261; C -3.294 -1.488 1.252; C -0.276 2.672 -1.991; C 2.368 1.405 -2.794; C -0.215 -0.158 -3.098; C -0.023 2.224 1.821; C 1.707 -0.230 2.306; C 2.885 2.225 0.937; Li 0.653 -1.356 0.161; H -1.316 -2.341 -1.479; H -2.383 -3.427 -0.534; H -1.845 -3.841 1.745; H -0.407 -3.036 2.444; H -3.506 -1.213 -0.908; H -2.104 -0.378 -0.197; H -2.577 -1.999 3.255; H -1.558 -0.837 2.382; H -3.992 -2.346 1.250; H -3.879 -0.603 1.548; H -1.274 2.542 -1.540; H 0.243 3.463 -1.422; H -0.415 3.044 -3.020; H 2.238 1.806 -3.814; H 2.953 2.140 -2.217; H 2.975 0.487 -2.867; H 0.273 -1.148 -3.119; H -1.262 -0.296 -2.777; H -0.239 0.213 -4.136; H -0.277 3.071 1.164; H -0.949 1.645 1.978; H 0.287 2.636 2.797; H 2.002 0.196 3.279; H 0.835 -0.877 2.521; H 2.545 -0.873 1.978; H 3.739 1.653 0.540; H 2.724 3.086 0.267; H 3.169 2.623 1.926"}}}, "run_times": ["r²SCAN single point on a molecule, to choose its spin, in VASP (88 atoms): 149 s on 32 vCPUs (AMD EPYC).", "rev-vdW-DF2 relaxation of a crystal and its cell in VASP (352 atoms): 4,114 s on 32 vCPUs (AMD EPYC).", "single points on a crystal, up to r²SCAN+rVV10, in VASP (352 atoms): 3,048 s on 32 vCPUs (AMD EPYC).", "single points on a crystal, up to PBE0, in VASP (352 atoms): 7,305 s on 32 vCPUs (AMD EPYC).", "rev-vdW-DF2 single point on a molecule in its crystal's shape, in VASP (88 atoms): 187 s on 32 vCPUs (AMD EPYC).", "a search of a molecule's shapes, with the learned potential OrbMol-v2, 3 runs (44 to 88 atoms): 229 to 243 s each on 8 vCPUs (AMD EPYC, Intel Xeon).", "rev-vdW-DF2 relaxation of a molecule in VASP, 2 runs (88 atoms): 838 to 1,150 s each on 32 vCPUs (AMD EPYC).", "single points on a molecule, up to r²SCAN+rVV10, in VASP (88 atoms): 693 s on 32 vCPUs (Intel Xeon).", "single points on a molecule, up to PBE0, in VASP (88 atoms): 1,642 s on 32 vCPUs (AMD EPYC).", "r²SCAN single point on a molecule, to choose its spin, in VASP (44 atoms): 70 s on 16 vCPUs (AMD EPYC).", "rev-vdW-DF2 relaxation of a molecule in VASP, 2 runs (44 atoms): 787 to 1,920 s each on 16 vCPUs (AMD EPYC).", "single points on a molecule, up to r²SCAN+rVV10, in VASP (44 atoms): 630 s on 16 vCPUs (AMD EPYC).", "single points on a molecule, up to PBE0, in VASP (44 atoms): 345 s on 16 vCPUs (AMD EPYC)."]}